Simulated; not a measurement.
{"formula": "La3LuBeS7", "space_group": "P6_3", "property": "spin–orbit splittings at the band edges", "method": {"name": "r²SCAN with spin–orbit coupling", "program": "dft", "known_error": "In our tests on 11 semiconductors with no atom heavier than tellurium, r²SCAN's split-off energies were typically 5% under the measured ones (in Carrier and Wei, arXiv:cond-mat/0403409), while its gaps are usually too narrow, and its spin splittings have had only one test against measurement (Sakano et al., arXiv:1205.3005)."}, "notes": ["The bands, and so the gap, were made self-consistent with spin–orbit coupling, with no atom moved.", "Coordinates of k are in the reciprocal axes of the conventional cell.", "The remaining notes are on the crystal's structure and ground state.", "The gap in r²SCAN is typically 20 to 30% too narrow, by our tests."], "structure": {"cell": {"a": 10.272, "c": 6.22}, "sites": [["La", "6c", 0.1397, 0.3968, 0], ["Lu", "2a", 0, 0, 0.2971], ["Be", "2b", "1/3", "2/3", 0.4118], ["S", "2b", "1/3", "2/3", 0.7585], ["S", "6c", 0.085, 0.2364, 0.5492], ["S", "6c", 0.1151, 0.5944, 0.2806]], "relaxed_in": "r²SCAN", "starting_structure": "a calculated one from the Materials Project"}, "values": {"r²SCAN_gap_without_the_coupling_eV": 1.78, "r²SCAN_gap_with_the_coupling_eV": 1.73, "valence_top_at": "near k = (0, 0, 0.04)", "conduction_bottom_at": "K", "valence_spin_splitting_meV": 28, "valence_spin_splitting_coefficient_α_eV_Å": 0.34, "conduction_spin_splitting_meV": 0}, "ground_state": {"method": "r²SCAN", "program": "dft", "energy_above_hull_meV_per_atom": 95, "magnetic_order": "none"}, "notes_on_the_results": {"notes": ["Without the coupling, neither edge is a threefold level that lies clear of the other bands, so no split-off energy is given.", "Spins at the valence edge: the band's two branches lie 28 meV apart. The edge lies 0.042 Å⁻¹ from Γ, where time reversal makes them meet, and 6.1 meV higher than the band there. Near Γ they part by 2αk, with a linear coefficient α of 0.34 eV Å along [0 0 1] and next to nothing across it. The spins keep mostly to one axis, along [0 0 1]. Their component along it makes up 100% of their squared length, with each direction of k weighted by its splitting squared. Rashba's pattern makes up 0% of the spins' squared length, with the same weights.", "Spins at the conduction edge: the band's two branches lie within 1 meV of each other. The edge is a valley away from the k-points at which time reversal makes them meet, so it has no linear coefficient."]}, "run_times": {"this_property": ["r²SCAN+SOC single point with band energies (24 atoms, 36 k-points, with a search for the band edges over many further k-points): 2.4 min on 16 vCPUs (AMD EPYC)."]}}